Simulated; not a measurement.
{"material": "amorphous Ga₀.₇Al₀.₃O₁.₅ on Ge", "family": "amorphous insulators on silicon, germanium and other cubic channels", "design": {"channel": "Ge", "host": "Ga", "guest": "Al", "share": 0.3, "nitrogen": 0}, "what": "one periodic stack of amorphous Ga₀.₇Al₀.₃O₁.₅ and Ge(001), with two interfaces", "formula": "Al18Ga42Ge88O106", "method": "A stack is periodic, with two abrupt interfaces on Ge(001), and has no native oxide, interlayer, hydrogen or fixed charge. The insulator has just enough extra anions to take the electrons of the faces' cut bonds. The insulator was melted and quenched between the faces by the learned potential PET-MAD, with every mass set to 25 u, under restraints that keep the channel whole, its back bonds free of anions, the anions apart and the film unpolarised. Then r²SCAN relaxed it for up to about eight steps at one k-point, with the channel's inner planes held, and lined up the two sides by the potentials at their atoms. The insulator's edges are medians over 6 cells of the glass alone, which PET-MAD quenched and r²SCAN relaxed. They are from PBE0 with 1/ε∞ of exact exchange, in one snapshot of PET-MAD's zero-point and 300 K vibrations. The channel's edges are HSE06's at r²SCAN's lattice, with the valence edge raised as spin–orbit coupling raises r²SCAN's. The code is our DFT code, but for the channel's lattice and spin–orbit shift and the glass's ε∞, which are VASP's.", "check_against_measurements": {"summary": "This method failed its check, against internal photoemission from one group on 12 channels and photoemission from seven groups on silicon. Between channels, a change in the insulator's conduction edge over the channel's valence edge was 0.68 eV off (root mean square), where 0.5 was allowed and predicting no change gives 0.70. A change of insulator was 0.69 eV off for electrons, against 0.64, and 0.87 for holes, against 0.92. Without silica, both were about twice as far off as predicting no change. Against internal photoemission, the conduction edges of insulators other than silica lay 0.5 eV too low on silicon, on average, and 0.5 eV too high on germanium. Barriers for holes were 0.7 eV too high on average, and Al₂O₃'s and HfO₂'s on silicon 0.9 to 2.3 eV too high. Nine of the alloy channels weren't compared, SiGe among them. The channel's gap, which the barrier for electrons subtracts, is unchecked, as are the density, the permittivity and the bonds.", "properties": {}}, "caveats": ["The potential feels no long-range field, and it sets where the ions near the interface end up, and so the interface's dipole. Melting eight pairs again in r²SCAN moved their mean barriers by up to 0.7 eV, and the standard errors leave that out.", "A stack has a gap if r²SCAN gives it over 0.3 eV at its one k-point. The others are averaged in, and the mean is unsound if they are the majority.", "By our own rule, a cell is partly crystallised if its cations' strongest Bragg peak is over half a perfect crystal's. Glassy ones have 0.15 to 0.4 of it, and some lie between.", "The hybrid's gaps of these glasses can miss those of real films by about 2 eV either way. Silica's is 9.9 eV against a measured 8.9 (Afanas'ev and Stesmans, 2000)."], "this_stack": {"electron_barrier_ev": 0.652, "hole_barrier_ev": 4.108, "r2scan_gap_at_one_k_point_ev": 0.814}, "mean_of_all_stacks": {"electron_barrier_ev": 0.744, "hole_barrier_ev": 4.016, "percent_with_a_gap": 100.0}, "partly_crystallised": false, "strongest_bragg_peak_of_the_cations": 0.194, "mean_atom_of_the_channel_faces": {"bonds_to_insulator_anions": 2.062, "bonds_to_insulator_cations": 0.125, "bonds_along_the_face": 0.0, "share_with_under_four_bonds": 0.0}, "largest_force_left_ev_angstrom": 0.035, "quench_ps": 14.1, "structure_from_learned_potential": {"lattice_angstrom": [[11.361, 0.0, 0.0], [0.0, 11.361, 0.0], [0.0, 0.0, 33.393]], "sites_fractional": [["Ge", 0.0017, 0.9804, 0.4264], ["Ge", 0.261, 0.261, 0.4176], ["Ge", 0.9938, 0.4958, 0.4138], ["Ge", 0.2102, 0.6839, 0.4228], ["Ge", 0.4843, 0.0211, 0.439], ["Ge", 0.7863, 0.2961, 0.4268], ["Ge", 0.4737, 0.4601, 0.4243], ["Ge", 0.78, 0.7613, 0.4256], ["Ge", 0.1248, 0.3709, 0.3765], ["Ge", 0.3882, 0.1289, 0.3822], ["Ge", 0.1374, 0.8639, 0.3853], ["Ge", 0.3736, 0.6092, 0.3819], ["Ge", 0.6317, 0.376, 0.3821], ["Ge", 0.8778, 0.1277, 0.388], ["Ge", 0.6201, 0.8829, 0.3952], ["Ge", 0.8744, 0.6326, 0.3769], ["Ge", 0.996, 0.2425, 0.34], ["Ge", 0.2563, 1.0, 0.3426], ["Ge", 0.0062, 0.7563, 0.3391], ["Ge", 0.2495, 0.4979, 0.3374], ["Ge", 0.5079, 0.2522, 0.3394], ["Ge", 0.745, 0.9999, 0.3453], ["Ge", 0.5016, 0.754, 0.3453], ["Ge", 0.7476, 0.5032, 0.3389], ["Ge", 0.125, 0.125, 0.2977], ["Ge", 0.375, 0.375, 0.2977], ["Ge", 0.125, 0.625, 0.2977], ["Ge", 0.375, 0.875, 0.2977], ["Ge", 0.625, 0.125, 0.2977], ["Ge", 0.875, 0.375, 0.2977], ["Ge", 0.625, 0.625, 0.2977], ["Ge", 0.875, 0.875, 0.2977], ["Ge", 0.0, 0.0, 0.2552], ["Ge", 0.25, 0.25, 0.2552], ["Ge", 0.0, 0.5, 0.2552], ["Ge", 0.25, 0.75, 0.2552], ["Ge", 0.5, 0.0, 0.2552], ["Ge", 0.75, 0.25, 0.2552], ["Ge", 0.5, 0.5, 0.2552], ["Ge", 0.75, 0.75, 0.2552], ["Ge", 0.125, 0.375, 0.2126], ["Ge", 0.375, 0.125, 0.2126], ["Ge", 0.125, 0.875, 0.2126], ["Ge", 0.375, 0.625, 0.2126], ["Ge", 0.625, 0.375, 0.2126], ["Ge", 0.875, 0.125, 0.2126], ["Ge", 0.625, 0.875, 0.2126], ["Ge", 0.875, 0.625, 0.2126], ["Ge", 0.0, 0.25, 0.1701], ["Ge", 0.25, 0.0, 0.1701], ["Ge", 0.0, 0.75, 0.1701], ["Ge", 0.25, 0.5, 0.1701], ["Ge", 0.5, 0.25, 0.1701], ["Ge", 0.75, 0.0, 0.1701], ["Ge", 0.5, 0.75, 0.1701], ["Ge", 0.75, 0.5, 0.1701], ["Ge", 0.125, 0.125, 0.1276], ["Ge", 0.375, 0.375, 0.1276], ["Ge", 0.125, 0.625, 0.1276], ["Ge", 0.375, 0.875, 0.1276], ["Ge", 0.625, 0.125, 0.1276], ["Ge", 0.875, 0.375, 0.1276], ["Ge", 0.625, 0.625, 0.1276], ["Ge", 0.875, 0.875, 0.1276], ["Ge", 0.9984, 0.0028, 0.085], ["Ge", 0.249, 0.2584, 0.0826], ["Ge", 0.0002, 0.5052, 0.0861], ["Ge", 0.2469, 0.7563, 0.0832], ["Ge", 0.5053, 0.999, 0.0844], ["Ge", 0.7465, 0.2572, 0.0848], ["Ge", 0.4928, 0.5056, 0.0834], ["Ge", 0.75, 0.7561, 0.0821], ["Ge", 0.1241, 0.3952, 0.0404], ["Ge", 0.3908, 0.1357, 0.0449], ["Ge", 0.1242, 0.8883, 0.0409], ["Ge", 0.3713, 0.6346, 0.0392], ["Ge", 0.623, 0.3852, 0.0416], ["Ge", 0.8872, 0.144, 0.0444], ["Ge", 0.6335, 0.8907, 0.0365], ["Ge", 0.8944, 0.6412, 0.0427], ["Ge", 0.9796, 0.2911, 0.9985], ["Ge", 0.2473, 0.0364, 0.0052], ["Ge", 0.0177, 0.7642, 0.9885], ["Ge", 0.2198, 0.5424, 0.9944], ["Ge", 0.5314, 0.2331, 0.9988], ["Ge", 0.7609, 0.0464, 0.9968], ["Ge", 0.5152, 0.7431, 0.997], ["Ge", 0.7725, 0.5004, 0.0049], ["Ga", 0.7111, 0.355, 0.5669], ["O", 0.7505, 0.6283, 0.6109], ["Ga", 0.4099, 0.5405, 0.8361], ["O", 0.0534, 0.8643, 0.9457], ["O", 0.3104, 0.3633, 0.5963], ["O", 0.3973, 0.2575, 0.7311], ["O", 0.7715, 0.3532, 0.6189], ["O", 0.2244, 0.9045, 0.8736], ["Ga", 0.6092, 0.6415, 0.4823], ["Ga", 0.1361, 0.1346, 0.4977], ["Ga", 0.3195, 0.1859, 0.6815], ["Al", 0.3572, 0.9518, 0.8489], ["Ga", 0.5422, 0.1773, 0.7478], ["Ga", 0.5192, 0.7602, 0.899], ["Ga", 0.2864, 0.4323, 0.9026], ["O", 0.0954, 0.4028, 0.7485], ["O", 0.989, 0.9877, 0.665], ["Ga", 0.4431, 0.6289, 0.7462], ["Ga", 0.9213, 0.2099, 0.5543], ["Ga", 0.3156, 0.2409, 0.8523], ["O", 0.9973, 0.3546, 0.5764], ["O", 0.3476, 0.8033, 0.534], ["Ga", 0.3798, 0.1346, 0.5239], ["O", 0.4685, 0.2755, 0.9541], ["O", 0.3651, 0.9383, 0.4568], ["O", 0.9332, 0.4818, 0.6516], ["O", 0.8119, 0.5514, 0.9533], ["O", 0.9802, 0.2154, 0.788], ["Al", 0.7523, 0.6958, 0.9521], ["O", 0.2686, 0.5264, 0.8599], ["O", 0.5825, 0.2255, 0.7982], ["O", 0.3973, 0.473, 0.6699], ["Ga", 0.0032, 0.783, 0.5567], ["Ga", 0.2399, 0.6432, 0.5204], ["O", 0.8146, 0.5279, 0.8742], ["Ga", 0.8687, 0.2665, 0.8318], ["O", 0.2215, 0.3251, 0.6782], ["O", 0.1306, 0.7684, 0.5233], ["O", 0.9792, 0.7271, 0.6341], ["O", 0.5236, 0.6704, 0.6976], ["O", 0.896, 0.4037, 0.4422], ["Al", 0.0986, 0.293, 0.7088], ["O", 0.4027, 0.1047, 0.8466], ["Ga", 0.4101, 0.9369, 0.7442], ["O", 0.8567, 0.0546, 0.9523], ["Ga", 0.8546, 0.9411, 0.6969], ["Ga", 0.7743, 0.1267, 0.9021], ["Ga", 0.1361, 0.2047, 0.9338], ["Ga", 0.4541, 0.281, 0.5977], ["Ga", 0.072, 0.8624, 0.6396], ["O", 0.1453, 0.7066, 0.7705], ["O", 0.6491, 0.1431, 0.9785], ["O", 0.4719, 0.8797, 0.8703], ["Al", 0.2214, 0.8861, 0.5452], ["Ga", 0.8628, 0.5078, 0.8221], ["Ga", 0.5733, 0.1147, 0.8391], ["O", 0.9845, 0.3986, 0.8304], ["O", 0.7521, 0.2109, 0.545], ["Ga", 0.6609, 0.5577, 0.887], ["O", 0.6467, 0.4176, 0.9158], ["Ga", 0.9331, 0.332, 0.6273], ["Ga", 0.195, 0.9259, 0.9285], ["Ga", 0.5174, 0.3614, 0.6863], ["O", 0.7931, 0.0382, 0.7333], ["O", 0.0282, 0.9977, 0.4791], ["O", 0.7571, 0.384, 0.8068], ["O", 0.838, 0.3608, 0.9839], ["O", 0.5536, 0.3998, 0.5734], ["O", 0.2864, 0.4728, 0.954], ["O", 0.6983, 0.2648, 0.4674], ["Ga", 0.1788, 0.0042, 0.7023], ["Ga", 0.7039, 0.9547, 0.7689], ["Ga", 0.0691, 0.0798, 0.7755], ["O", 0.112, 0.0643, 0.9098], ["Ga", 0.8575, 0.7618, 0.7712], ["O", 0.9486, 0.1583, 0.6049], ["Ga", 0.9829, 0.4836, 0.5451], ["O", 0.2391, 0.3063, 0.806], ["Ga", 0.1544, 0.5576, 0.7439], ["Al", 0.2687, 0.4343, 0.6428], ["Al", 0.4964, 0.552, 0.5641], ["O", 0.7618, 0.6753, 0.4688], ["O", 0.0942, 0.5905, 0.4415], ["O", 0.2896, 0.6958, 0.4689], ["O", 0.7846, 0.6262, 0.6876], ["O", 0.4734, 0.1552, 0.5666], ["O", 0.6134, 0.3167, 0.7292], ["O", 0.0025, 0.2107, 0.5099], ["O", 0.312, 0.5149, 0.745], ["O", 0.7613, 0.9555, 0.8968], ["O", 0.4717, 0.6258, 0.6076], ["O", 0.3999, 0.6643, 0.8002], ["Ga", 0.6694, 0.6551, 0.7238], ["O", 0.837, 0.1157, 0.8467], ["Al", 0.5001, 0.583, 0.6549], ["O", 0.2428, 0.0324, 0.5271], ["O", 0.3364, 0.9212, 0.7972], ["O", 0.9601, 0.9201, 0.8724], ["O", 0.2125, 0.2841, 0.8931], ["O", 0.3607, 0.362, 0.442], ["O", 0.6124, 0.4724, 0.6616], ["O", 0.1647, 0.5366, 0.631], ["Al", 0.6177, 0.3912, 0.7801], ["O", 0.2698, 0.2571, 0.5174], ["O", 0.6171, 0.6216, 0.5379], ["O", 0.4554, 0.7517, 0.9491], ["O", 0.5501, 0.0164, 0.7473], ["O", 0.4242, 0.3473, 0.878], ["Al", 0.0429, 0.5912, 0.6545], ["O", 0.8089, 0.461, 0.5396], ["O", 0.4673, 0.4208, 0.801], ["O", 0.9929, 0.2533, 0.6726], ["O", 0.0809, 0.6338, 0.7036], ["O", 0.1683, 0.1589, 0.9859], ["O", 0.6592, 0.988, 0.8217], ["O", 0.1396, 0.5035, 0.5283], ["O", 0.1394, 0.0746, 0.8237], ["O", 0.8796, 0.872, 0.5444], ["O", 0.6527, 0.6627, 0.9909], ["Ga", 0.8202, 0.4076, 0.9231], ["O", 0.3076, 0.9593, 0.9637], ["Al", 0.0922, 0.9933, 0.863], ["O", 0.8459, 0.278, 0.8932], ["O", 0.1669, 0.8453, 0.6828], ["O", 0.5421, 0.5035, 0.4681], ["Ga", 0.2621, 0.3991, 0.5432], ["Al", 0.6748, 0.1491, 0.5002], ["Ga", 0.813, 0.7379, 0.6466], ["O", 0.1797, 0.1589, 0.4456], ["O", 0.5991, 0.5448, 0.7576], ["O", 0.6178, 0.1786, 0.888], ["O", 0.1892, 0.0995, 0.6538], ["O", 0.1378, 0.1585, 0.7311], ["O", 0.677, 0.7128, 0.9075], ["Ga", 0.3456, 0.3686, 0.7685], ["Al", 0.0358, 0.1237, 0.6455], ["O", 0.8927, 0.6146, 0.7848], ["O", 0.5127, 0.1066, 0.4871], ["O", 0.0231, 0.308, 0.9483], ["O", 0.765, 0.8809, 0.6572], ["O", 0.8521, 0.8952, 0.8003], ["Al", 0.5425, 0.3024, 0.9095], ["O", 0.9346, 0.6367, 0.5541], ["O", 0.3648, 0.7834, 0.7363], ["Al", 0.0819, 0.3307, 0.797], ["O", 0.1092, 0.9394, 0.7488], ["Al", 0.0849, 0.7883, 0.7262], ["O", 0.7457, 0.0236, 0.4867], ["Al", 0.8137, 0.9601, 0.846], ["Ga", 0.7704, 0.6137, 0.5564], ["Ga", 0.2857, 0.771, 0.7864], ["O", 0.9303, 0.8096, 0.7233], ["Al", 0.9021, 0.9177, 0.924], ["O", 0.8922, 0.864, 0.4439], ["Al", 0.3942, 0.8094, 0.4835], ["O", 0.3605, 0.5358, 0.5364], ["O", 0.8631, 0.7987, 0.9597], ["Ga", 0.8743, 0.942, 0.4968], ["O", 0.3396, 0.0351, 0.7074], ["O", 0.4576, 0.2401, 0.6529], ["Ga", 0.7666, 0.4998, 0.6485], ["O", 0.1174, 0.6474, 0.974], ["O", 0.1178, 0.8795, 0.5875], ["O", 0.518, 0.6077, 0.8701], ["O", 0.6991, 0.7882, 0.7539], ["O", 0.5308, 0.7703, 0.4677]]}, "structure_after_r2scan": {"lattice_angstrom": [[11.361, 0.0, 0.0], [0.0, 11.361, 0.0], [0.0, 0.0, 33.393]], "sites_fractional": [["Ge", 0.9951, 0.9722, 0.4238], ["Ge", 0.2582, 0.2567, 0.4179], ["Ge", 0.99, 0.4925, 0.4145], ["Ge", 0.2073, 0.679, 0.4226], ["Ge", 0.4756, 0.0097, 0.4387], ["Ge", 0.7837, 0.2924, 0.4273], ["Ge", 0.4693, 0.4555, 0.4247], ["Ge", 0.7709, 0.7544, 0.4252], ["Ge", 0.1218, 0.3682, 0.3776], ["Ge", 0.3842, 0.1244, 0.3826], ["Ge", 0.1348, 0.8589, 0.3854], ["Ge", 0.3703, 0.6046, 0.3821], ["Ge", 0.6295, 0.3732, 0.3829], ["Ge", 0.876, 0.1255, 0.3882], ["Ge", 0.616, 0.8797, 0.3946], ["Ge", 0.8704, 0.6283, 0.3771], ["Ge", 0.9942, 0.2409, 0.3396], ["Ge", 0.2534, 0.9967, 0.3419], ["Ge", 0.003, 0.7524, 0.3388], ["Ge", 0.2462, 0.4944, 0.3372], ["Ge", 0.5059, 0.249, 0.3396], ["Ge", 0.7434, 0.9989, 0.3449], ["Ge", 0.4978, 0.7511, 0.3446], ["Ge", 0.7444, 0.4997, 0.3385], ["Ge", 0.125, 0.125, 0.2977], ["Ge", 0.375, 0.375, 0.2977], ["Ge", 0.125, 0.625, 0.2977], ["Ge", 0.375, 0.875, 0.2977], ["Ge", 0.625, 0.125, 0.2977], ["Ge", 0.875, 0.375, 0.2977], ["Ge", 0.625, 0.625, 0.2977], ["Ge", 0.875, 0.875, 0.2977], ["Ge", 0.0, 0.0, 0.2552], ["Ge", 0.25, 0.25, 0.2552], ["Ge", 0.0, 0.5, 0.2552], ["Ge", 0.25, 0.75, 0.2552], ["Ge", 0.5, 0.0, 0.2552], ["Ge", 0.75, 0.25, 0.2552], ["Ge", 0.5, 0.5, 0.2552], ["Ge", 0.75, 0.75, 0.2552], ["Ge", 0.125, 0.375, 0.2126], ["Ge", 0.375, 0.125, 0.2126], ["Ge", 0.125, 0.875, 0.2126], ["Ge", 0.375, 0.625, 0.2126], ["Ge", 0.625, 0.375, 0.2126], ["Ge", 0.875, 0.125, 0.2126], ["Ge", 0.625, 0.875, 0.2126], ["Ge", 0.875, 0.625, 0.2126], ["Ge", 0.0, 0.25, 0.1701], ["Ge", 0.25, 0.0, 0.1701], ["Ge", 0.0, 0.75, 0.1701], ["Ge", 0.25, 0.5, 0.1701], ["Ge", 0.5, 0.25, 0.1701], ["Ge", 0.75, 0.0, 0.1701], ["Ge", 0.5, 0.75, 0.1701], ["Ge", 0.75, 0.5, 0.1701], ["Ge", 0.125, 0.125, 0.1276], ["Ge", 0.375, 0.375, 0.1276], ["Ge", 0.125, 0.625, 0.1276], ["Ge", 0.375, 0.875, 0.1276], ["Ge", 0.625, 0.125, 0.1276], ["Ge", 0.875, 0.375, 0.1276], ["Ge", 0.625, 0.625, 0.1276], ["Ge", 0.875, 0.875, 0.1276], ["Ge", 0.9982, 0.0017, 0.0858], ["Ge", 0.2478, 0.2546, 0.0835], ["Ge", 0.0005, 0.5041, 0.0858], ["Ge", 0.2487, 0.7524, 0.085], ["Ge", 0.5053, 0.9958, 0.085], ["Ge", 0.7462, 0.2547, 0.0852], ["Ge", 0.4944, 0.5018, 0.0847], ["Ge", 0.7487, 0.7551, 0.082], ["Ge", 0.1185, 0.384, 0.0408], ["Ge", 0.3832, 0.1255, 0.0455], ["Ge", 0.1236, 0.8805, 0.0437], ["Ge", 0.3677, 0.6243, 0.0417], ["Ge", 0.6169, 0.3772, 0.042], ["Ge", 0.8795, 0.134, 0.0444], ["Ge", 0.6264, 0.8818, 0.0359], ["Ge", 0.8846, 0.6323, 0.0418], ["Ge", 0.9682, 0.282, 0.0001], ["Ge", 0.2413, 0.0222, 0.0058], ["Ge", 0.0231, 0.7468, 0.996], ["Ge", 0.2221, 0.5263, 0.9975], ["Ge", 0.5209, 0.2243, 0.0009], ["Ge", 0.7477, 0.037, 0.9986], ["Ge", 0.5065, 0.7293, 0.9992], ["Ge", 0.7612, 0.4926, 0.0052], ["Ga", 0.6929, 0.3327, 0.5677], ["O", 0.731, 0.5994, 0.6138], ["Ga", 0.3852, 0.5106, 0.8385], ["O", 0.0279, 0.8383, 0.9506], ["O", 0.2911, 0.3436, 0.5973], ["O", 0.3703, 0.2258, 0.7332], ["O", 0.7525, 0.3267, 0.6198], ["O", 0.1965, 0.8774, 0.8767], ["Ga", 0.6012, 0.6373, 0.484], ["Ga", 0.1261, 0.1219, 0.4967], ["Ga", 0.2959, 0.1565, 0.6826], ["Al", 0.3274, 0.9251, 0.8509], ["Ga", 0.5152, 0.1476, 0.7504], ["Ga", 0.4952, 0.7354, 0.9005], ["Ga", 0.2652, 0.4067, 0.9054], ["O", 0.0721, 0.3735, 0.75], ["O", 0.9602, 0.9595, 0.6651], ["Ga", 0.419, 0.5974, 0.7482], ["Ga", 0.9071, 0.1925, 0.554], ["Ga", 0.2951, 0.2172, 0.8546], ["O", 0.9781, 0.3378, 0.5777], ["O", 0.3314, 0.7889, 0.5364], ["Ga", 0.3679, 0.1164, 0.5232], ["O", 0.4499, 0.2577, 0.9566], ["O", 0.3564, 0.9316, 0.4593], ["O", 0.9119, 0.4536, 0.6544], ["O", 0.7962, 0.5379, 0.9525], ["O", 0.9561, 0.187, 0.7899], ["Al", 0.7299, 0.6804, 0.9516], ["O", 0.2426, 0.4953, 0.8613], ["O", 0.5552, 0.1968, 0.8006], ["O", 0.3749, 0.4445, 0.672], ["Ga", 0.9848, 0.7678, 0.553], ["Ga", 0.2268, 0.6285, 0.5191], ["O", 0.7893, 0.5032, 0.8744], ["Ga", 0.8442, 0.2412, 0.8338], ["O", 0.198, 0.296, 0.6791], ["O", 0.1164, 0.7532, 0.5222], ["O", 0.9557, 0.6993, 0.638], ["O", 0.501, 0.6385, 0.7001], ["O", 0.8933, 0.3998, 0.4437], ["Al", 0.075, 0.2643, 0.7099], ["O", 0.3768, 0.0774, 0.8492], ["Ga", 0.3845, 0.9078, 0.7462], ["O", 0.8383, 0.0421, 0.953], ["Ga", 0.8289, 0.9131, 0.699], ["Ga", 0.7509, 0.1078, 0.9044], ["Ga", 0.1146, 0.1784, 0.9361], ["Ga", 0.4327, 0.2582, 0.5982], ["Ga", 0.0481, 0.8347, 0.6402], ["O", 0.1218, 0.6788, 0.7724], ["O", 0.6401, 0.1379, 0.9801], ["O", 0.4429, 0.8484, 0.8697], ["Al", 0.2041, 0.8702, 0.5464], ["Ga", 0.8382, 0.4802, 0.823], ["Ga", 0.5474, 0.0876, 0.8422], ["O", 0.9605, 0.3724, 0.8315], ["O", 0.7382, 0.1918, 0.5448], ["Ga", 0.6369, 0.5336, 0.8888], ["O", 0.6272, 0.3953, 0.9186], ["Ga", 0.9145, 0.3065, 0.6282], ["Ga", 0.1683, 0.9008, 0.932], ["Ga", 0.4937, 0.3314, 0.6878], ["O", 0.7671, 0.0086, 0.7358], ["O", 0.0225, 0.9898, 0.4766], ["O", 0.7325, 0.3552, 0.8082], ["O", 0.8267, 0.3511, 0.9851], ["O", 0.5352, 0.3773, 0.5739], ["O", 0.2807, 0.4589, 0.9551], ["O", 0.6942, 0.2596, 0.4678], ["Ga", 0.1542, 0.976, 0.7042], ["Ga", 0.6777, 0.9258, 0.7717], ["Ga", 0.0444, 0.0516, 0.7775], ["O", 0.0845, 0.0382, 0.9127], ["Ga", 0.8324, 0.7354, 0.774], ["O", 0.9336, 0.1366, 0.6044], ["Ga", 0.9654, 0.4677, 0.5462], ["O", 0.2143, 0.277, 0.808], ["Ga", 0.1294, 0.5296, 0.7461], ["Al", 0.2467, 0.4072, 0.6445], ["Al", 0.4802, 0.5315, 0.5645], ["O", 0.7531, 0.671, 0.4693], ["O", 0.0914, 0.587, 0.4423], ["O", 0.2845, 0.6864, 0.4698], ["O", 0.7605, 0.5942, 0.6907], ["O", 0.4531, 0.1318, 0.5681], ["O", 0.5864, 0.2862, 0.7312], ["O", 0.993, 0.1968, 0.5108], ["O", 0.2866, 0.4852, 0.7467], ["O", 0.731, 0.9391, 0.8994], ["O", 0.4537, 0.5963, 0.6094], ["O", 0.3758, 0.6332, 0.802], ["Ga", 0.646, 0.6249, 0.7269], ["O", 0.8117, 0.0917, 0.8486], ["Al", 0.4788, 0.5532, 0.6567], ["O", 0.2274, 0.0166, 0.5282], ["O", 0.3091, 0.8932, 0.7989], ["O", 0.9309, 0.8944, 0.8765], ["O", 0.1943, 0.2571, 0.8959], ["O", 0.3563, 0.358, 0.4429], ["O", 0.5903, 0.4411, 0.6635], ["O", 0.1431, 0.5105, 0.6341], ["Al", 0.592, 0.3605, 0.7823], ["O", 0.2591, 0.2417, 0.5183], ["O", 0.6018, 0.6054, 0.5399], ["O", 0.4419, 0.7384, 0.9518], ["O", 0.5245, 0.9871, 0.7496], ["O", 0.4037, 0.3236, 0.8797], ["Al", 0.0204, 0.5641, 0.6569], ["O", 0.792, 0.442, 0.5422], ["O", 0.4411, 0.3913, 0.8026], ["O", 0.969, 0.2244, 0.6739], ["O", 0.0564, 0.6064, 0.706], ["O", 0.1545, 0.1409, 0.9878], ["O", 0.6334, 0.9622, 0.8241], ["O", 0.1224, 0.4892, 0.5302], ["O", 0.1111, 0.0423, 0.826], ["O", 0.8722, 0.8698, 0.5419], ["O", 0.6347, 0.6372, 0.991], ["Ga", 0.8006, 0.3889, 0.9248], ["O", 0.2891, 0.9441, 0.9626], ["Al", 0.064, 0.965, 0.8664], ["O", 0.8234, 0.2578, 0.8947], ["O", 0.1396, 0.8183, 0.6846], ["O", 0.5318, 0.5014, 0.4694], ["Ga", 0.2457, 0.3834, 0.5436], ["Al", 0.6661, 0.1386, 0.4978], ["Ga", 0.7909, 0.7076, 0.6505], ["O", 0.178, 0.1533, 0.4462], ["O", 0.5751, 0.5143, 0.7602], ["O", 0.5939, 0.1572, 0.8898], ["O", 0.1637, 0.0703, 0.6558], ["O", 0.1123, 0.1302, 0.7328], ["O", 0.6536, 0.6894, 0.9066], ["Ga", 0.3198, 0.3389, 0.7701], ["Al", 0.011, 0.0952, 0.6464], ["O", 0.8673, 0.5869, 0.7856], ["O", 0.5054, 0.0979, 0.4868], ["O", 0.0088, 0.2898, 0.9494], ["O", 0.7368, 0.8484, 0.661], ["O", 0.8248, 0.8671, 0.8039], ["Al", 0.5219, 0.2816, 0.9117], ["O", 0.9142, 0.6227, 0.5551], ["O", 0.3419, 0.7539, 0.7385], ["Al", 0.0577, 0.3021, 0.7987], ["O", 0.0834, 0.9115, 0.7505], ["Al", 0.0595, 0.7605, 0.7282], ["O", 0.7395, 0.0164, 0.4826], ["Al", 0.7864, 0.9364, 0.8492], ["Ga", 0.7518, 0.5923, 0.5594], ["Ga", 0.263, 0.7413, 0.7885], ["O", 0.9048, 0.7823, 0.726], ["Al", 0.8704, 0.8981, 0.9277], ["O", 0.8864, 0.8562, 0.4419], ["Al", 0.384, 0.8021, 0.4864], ["O", 0.3438, 0.5188, 0.5369], ["O", 0.8186, 0.7953, 0.9625], ["Ga", 0.8678, 0.9355, 0.4935], ["O", 0.3148, 0.0058, 0.7091], ["O", 0.4323, 0.2132, 0.6538], ["Ga", 0.7448, 0.4698, 0.6508], ["O", 0.1274, 0.6397, 0.9789], ["O", 0.098, 0.8542, 0.5885], ["O", 0.4902, 0.5785, 0.8733], ["O", 0.6736, 0.7589, 0.7568], ["O", 0.5246, 0.7699, 0.4739]]}, "definitions": "The barrier for holes is the channel's valence edge less the insulator's, and that for electrons is the insulator's conduction edge less the channel's. By our own rule, the glass's valence edge passes over one filled level for every 20 anions, which in oxides usually puts it 0.2 to 0.7 eV under the highest, and with nitrogen can put it further. Its conduction edge passes over up to as many empty levels that are spread over fewer than ten atoms.", "run_times": ["r²SCAN and HSE06 on the channel's crystal in our DFT code (8 atoms): 44 s on 16 vCPUs (Intel Xeon).", "melt, quench and vibrations of the glass with PET-MAD, 6 runs (125 atoms): 1,262 to 3,240 s each on 4 vCPUs (AMD EPYC, Intel Xeon).", "r²SCAN relaxation of the glass in our DFT code, 6 runs (125 atoms): 113 to 561 s each on 16 vCPUs (AMD EPYC, Intel Xeon).", "levels of the glass in our DFT code, once with HSE06 and twice with dielectric-dependent PBE0, 6 runs (125 atoms): 274 to 1,217 s each on 16 vCPUs (AMD EPYC, Intel Xeon).", "melt and quench of the insulator on the channel with PET-MAD, 10 runs (254 atoms): 747 to 1,841 s each on 16 vCPUs (AMD EPYC, Intel Xeon).", "r²SCAN relaxation of the stack in our DFT code, 10 runs (254 atoms): 224 to 431 s each on 16 vCPUs (AMD EPYC, Intel Xeon)."]}